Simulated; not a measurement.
{"formula": "ZrTiN2", "space_group": "P4/mmm", "property": "band gap", "method": {"name": "HSE06, without phonons or spin–orbit coupling", "program": "dft", "known_error": "In our tests HSE06 closed several narrow gaps, of up to 0.3 eV, and an optical one of 0.75 eV. A zero can also be false where the real crystal has a lower symmetry."}, "notes": ["The calculation keeps the crystal's symmetry, so it could miss a gap that needs orbitals or charges to order, or atoms to pair."], "caution": "The crystal's structure or ground state is in some doubt; see the notes after the results.", "values": {"band_gap_eV": 0.0}, "structure": {"cell": {"a": 3.141, "c": 4.427}, "sites": [["Zr", "1a", 0, 0, 0], ["Ti", "1d", 0.5, 0.5, 0.5], ["N", "1b", 0, 0, 0.5], ["N", "1c", 0.5, 0.5, 0]], "relaxed_in": "r²SCAN", "starting_structure": "an ordered model of a disordered alloy, made by putting other elements into a structure from the Materials Project or the Crystallography Open Database and relaxing it with the learned potential PET-OMat"}, "ground_state": {"method": "r²SCAN", "program": "dft", "energy_above_hull_meV_per_atom": 87, "band_gap_eV": 0.0, "magnetic_order": "none"}, "notes_on_the_results": {"notes": ["The remaining notes are on the crystal's structure and ground state.", "Another structure of this formula, one from the Materials Project in space group R-3m, lies 27 meV per atom below the crystal."]}, "run_times": {"this_property": ["HSE06 single point with band energies (4 atoms, 432 k-points, bands at 6 k-points): 27 s on 16 vCPUs (AMD EPYC).", "HSE06 single point (4 atoms, 432 k-points): 17 s on 16 vCPUs (AMD EPYC).", "Together these used 12 vCPU-minutes."]}}